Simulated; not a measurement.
{"formula": "ZrVSn", "space_group": "I4/mmm", "property": "Mössbauer parameters", "of": {"nucleus": "119Sn"}, "method": {"name": "r²SCAN", "program": "dft", "known_error": "In our tests its isomer shifts missed 27 measured ones by 0.12 mm/s on average, and its splittings were typically a quarter off, and too large for tin(II)."}, "notes": ["The parameters are for atoms at rest. Velocities are for the γ ray of 23.87 keV. The splitting has the sign of eQVzz, for the excited level's tabulated quadrupole moment Q of −132 mb (Stone, IAEA, INDC(NDS)-0833, 2021).", "The hyperfine field rests on the calculated magnetic order, leaves out its orbital and dipolar parts, and isn't given as a value. At Sb in Pd₂MnSb it was 15% too large (Phys. Rev. C 13, OSTI 7362589).", "The isomer shift is against CaSnO₃ or SnO₂, from the density at the nucleus by a straight line that is fitted to the measured shifts of 27 sites. How well it ranks similar crystals hasn't been tested.", "Spin–orbit coupling is left out, which can move the gradients at and beside Sn. In our tests it moved some heavy elements' by next to nothing, and Bi's in Bi₂Se₃ by over half.", "The gradients are those of the magnetic state, whose order, uneven filling of the orbitals or slight distortion can give a site a gradient or an asymmetry that the structure's symmetry forbids.", "The remaining notes are on the crystal's structure and ground state.", "r²SCAN's large moments on V made several metals' volumes over 5% too large in our tests."], "caution": "The crystal's structure or ground state is in some doubt; see the notes after the results.", "structure": {"cell": {"a": 3.996, "c": 15.203}, "sites": [["Zr", "4e", 0, 0, 0.1749], ["V", "4c", 0, 0.5, 0], ["Sn", "4e", 0, 0, 0.3699]], "relaxed_in": "r²SCAN", "starting_structure": "a calculated one from the Alexandria database"}, "values": {"sites": {"Sn": {"isomer_shift_mm_per_s": 1.66, "quadrupole_splitting_mm_per_s": 0.01, "Vzz_1e21_V_per_m2": -0.167, "asymmetry": 0, "Vzz_axis": "along c (towards a neighbouring Zr)", "contact_hyperfine_field_T": null}}}, "ground_state": {"method": "r²SCAN", "program": "dft", "energy_above_hull_meV_per_atom": 53, "magnetic_order": "antiferromagnetic"}, "notes_on_the_results": {"notes": ["At Sn the calculation gives a contact hyperfine field of zero.", "By Löwdin's projections, Sn's valence shell holds 1.34 s and 3.33 p electrons, of which the p orbital along the axis of Vzz holds 1.14 electrons, and the two across it 1.09 each on average. These counts move charge from anions to cations, so they compare only between sites with like neighbours, and to about 0.03 electron. In our tests an imbalance of under 0.2 electron followed the gradient poorly. In a few test crystals an s electron was worth about +3.6 mm/s of shift, and a p electron −0.4.", "The remaining notes are on the crystal's structure and ground state.", "Only some starts reach its moments, and DFT often gives such a metal moments that the real one lacks, so this one's may not be real."]}, "run_times": {"this_property": ["r²SCAN single point with electric field gradients, 2 runs (6 atoms, spin-polarised): 27 s (1,728 k-points) and 87 s (3,456 k-points) on 16 vCPUs (Intel Xeon).", "r²SCAN single point (6 atoms, 784 k-points, spin-polarised): 30 s on 16 vCPUs (Intel Xeon).", "Together these used 38 vCPU-minutes."]}}